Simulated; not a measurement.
{"compound": "Rh(C9H15O2)3", "formula": "C27H45O6Rh", "g_per_mol": 568.6, "ligands_with_charges_guessed_from_their_bond_lengths": {"C9H15O2": "CCCCC(C(C)=O)=C(C)[O-], bound by 2 O in the start"}, "crystal": "This packing is hypothetical. The start is the measured structure of Co(C9H15O2)3 (at 293 K, Cortijo et al., 2017, doi:10.1021/acs.inorgchem.6b03094; COD 4345632), with its Co replaced by Rh. A real crystal of the compound, if there is one, may pack or join in another way, which would probably make it less volatile. As it's used here, it's in P-1 and is made of molecules, with 2 C27H45O6Rh in a primitive cell.", "method": "Plane-wave PAW DFT in VASP 6.6.1, at 520 eV, without spin–orbit coupling. rev-vdW-DF2 relaxed the crystal, with its cell and in its starting symmetry unless a mode at Γ proved clearly unstable, and the free molecule. r²SCAN-D4, r²SCAN+rVV10 and, in all but the dearest crystals, PBE0-D4 are single points on those structures. The compound is taken to stay this crystal and to evaporate whole: melting, other crystal forms, the loss of a ligand and decomposition weren't calculated, so a value doesn't show that it can be sublimed. Each molecule is in a cube that keeps it over 9 Å from its images, with a dipole correction. The crystal's k-mesh is 2×2×1 for its energies, in a primitive cell of 7.8×11.9×15.3 Å, and repeats over at least 10.5 Å for its relaxation. PBE0's exact exchange is cut off at 7 Å in both phases. No larger or smaller molecule was tried in the vapour. Its vibrations weren't calculated, so it has no vapour pressure, and the crystal's stability is untested.", "known_errors": ["In a check against measurements, rev-vdW-DF2 met our marks for enthalpies and temperatures, but missed our mark for changes between like compounds. They're mostly halides, carbonyls, cyclopentadienyls and β-diketonates, with no amide or alkoxide. Some vibrations, single points and gases' shapes were redone after its first scores.", "On 69 measured crystals the enthalpy's mean error was 13% in rev-vdW-DF2, 13% in r²SCAN-D4, 19% in r²SCAN+rVV10 and 11% in PBE0-D4, with biases of +8%, +3%, +17% and +3%. Part of that is the measurements', as two of one compound differ by 13% on average, in the 39 that have several. In rev-vdW-DF2 the change between 92 like pairs was off by 14 kJ/mol (81% of its mean size), with the right sign in 40 of the 53 changes of 10 kJ/mol or more.", "On 29, the kelvins at which a measured pressure is reached were off by 8%, 12%, 8% and 12%, in that order of methods, and the pressures by a mean 1.0, 1.6, 1.0 and 1.7 powers of ten. For the 16 metal-organics, hypothetical packings included, log10 of the calculated pressure over the measured one averaged +1.2, +1.9, +0.1 and +2.4, and 9 M(acac)3's entropies of sublimation were 12 to 20% too high, which r²SCAN+rVV10's high enthalpies offset.", "Hypothetical packings were off by 24% in 25 enthalpies and 15% in 6 temperatures, in rev-vdW-DF2. The worst temperature, ZrBr4's, was off by -44%.", "A second DFT program, our DFT code, repeated 44 early crystals' static energies on the same structures. It differed by a mean 1.5% in r²SCAN+rVV10, but was always lower in rev-vdW-DF2: by 4 to 7% for compounds with carbon, and by up to 18% for halides.", "In small crystals, 680 eV (six tested) or finer grids (five) moved the static energies by 0.6% at most. Another 3 Å on the least vacuum and the mesh's least repeat (eleven) moved them by up to 0.3%, or 2% in SbI3. A larger cell for the vibrations moved six crystals' entropies by up to 1.6%, and their lowest optical modes by up to 7%, but in 39 whose first cell had forces of over 0.04 eV/Å it moved the entropy by up to 6%, and in 17 of those a low mode by 10 to 58%. ", "For a random 30 early molecules of over 35 atoms, a longer search of the gas's shapes, from another seed, gained at most 0.6 kJ/mol (0.3% of the static energy). "], "spin": {"net_unpaired_electrons": "0", "about": "No other spin of the crystal's own molecule was calculated."}, "sublimation": [{"change": "Rh(C9H15O2)3, crystal → Rh(C9H15O2)3, gas", "static_energy_kJ_per_mol": {"rev-vdW-DF2": 205.6, "r²SCAN-D4": 183.8, "r²SCAN+rVV10": 211.4, "PBE0-D4": 173.5, "range": "37.9 kJ/mol, 20% of their mean size"}, "enthalpy_at_298_K_kJ_per_mol_guessed_as_2RT_less": {"rev-vdW-DF2": 200.6, "r²SCAN-D4": 178.8, "r²SCAN+rVV10": 206.4, "PBE0-D4": 168.6, "range": "37.8 kJ/mol, 20% of their mean size"}}], "parts_of_the_first_static_energy_kJ_per_mol": {"parting_the_rigid_molecules_in_rev-vdW-DF2": 221.0, "their_relaxing_in_the_gas_in_rev-vdW-DF2": -15.4, "the_D4_term_of_r²SCAN-D4": 123.5, "the_D4_term_of_PBE0-D4": 202.1}, "in_rev-vdW-DF2": {"mean_bonds_Å": {"relaxed_crystal": {"Rh–O": 1.996}, "gas": {"Rh–O": 1.993}}, "crystal": {"density_g_per_cm3": 1.402, "short_contacts_between_molecules_Å": {"C···H": 2.63, "O···H": 2.37, "H···H": 2.15}, "space_group": "P-1", "hall_symbol": "-P 1", "cell_Å_and_degrees": [7.801, 11.864, 15.322, 82.031, 77.049, 78.352], "fractional_sites": "Rh 0.3303 0.0269 0.2548; O 0.3533 0.0570 0.1215; O 0.0679 0.0867 0.2813; O 0.3612 0.1889 0.2582; O 0.3131 0.9872 0.3866; O 0.2935 0.8661 0.2490; O 0.5958 0.9800 0.2355; C 0.2235 0.1112 0.0837; C 0.9832 0.1451 0.2212; C 0.3311 0.2366 0.3325; C 0.2848 0.0640 0.4427; C 0.4176 0.7764 0.2531; C 0.6777 0.8741 0.2421; C 0.0487 0.1589 0.1272; C 0.2827 0.1845 0.4213; C 0.5989 0.7739 0.2553; C 0.2761 0.1245 0.9824; C 0.7942 0.1986 0.2608; C 0.3592 0.3608 0.3157; C 0.2577 0.0107 0.5390; C 0.3521 0.6644 0.2553; C 0.8766 0.8650 0.2333; C 0.5482 0.3193 0.0180; C 0.7207 0.3816 0.4819; C 0.1022 0.4583 0.1209; C 0.9230 0.2277 0.0683; C 0.2232 0.2610 0.4984; C 0.7191 0.6577 0.2696; C 0.6960 0.2288 0.9712; C 0.9244 0.3588 0.4538; C 0.9720 0.5011 0.2049; C 0.8117 0.1563 0.0345; C 0.0178 0.2914 0.5279; C 0.8276 0.6031 0.1843; H 0.3028 0.2128 0.9591; H 0.1700 0.1113 0.9504; H 0.3982 0.0628 0.9596; H 0.7725 0.1840 0.3344; H 0.6969 0.1601 0.2377; H 0.7683 0.2924 0.2409; H 0.4082 0.3811 0.2433; H 0.4571 0.3751 0.3531; H 0.2340 0.4209 0.3372; H 0.1160 0.0285 0.5732; H 0.3369 0.0416 0.5788; H 0.2980 0.9165 0.5382; H 0.3511 0.6146 0.3216; H 0.4377 0.6094 0.2044; H 0.2152 0.6839 0.2434; H 0.9184 0.9444 0.1964; H 0.9551 0.7907 0.1985; H 0.9119 0.8568 0.3000; H 0.4662 0.2779 0.0772; H 0.6023 0.3862 0.0414; H 0.4589 0.3649 0.9727; H 0.6687 0.3004 0.5060; H 0.6582 0.4246 0.4253; H 0.6747 0.4389 0.5366; H 0.0303 0.4395 0.0718; H 0.1938 0.3787 0.1374; H 0.1829 0.5244 0.0872; H 0.8320 0.2970 0.1052; H 0.0001 0.2733 0.0096; H 0.2802 0.2188 0.5570; H 0.2767 0.3421 0.4797; H 0.8143 0.6679 0.3103; H 0.6399 0.5953 0.3116; H 0.7828 0.2717 0.9144; H 0.6366 0.1706 0.9410; H 0.9645 0.3101 0.3938; H 0.9713 0.4425 0.4332; H 0.9088 0.4296 0.2444; H 0.0471 0.5279 0.2494; H 0.7257 0.1146 0.0922; H 0.9025 0.0853 0.9989; H 0.9854 0.3422 0.5868; H 0.9618 0.2113 0.5516; H 0.8915 0.6689 0.1371; H 0.7381 0.5750 0.1479"}, "gas": {"Rh(C9H15O2)3": {"search": "The learned potential OrbMol-v2 relaxed 56 shaken starts, with any groups turned, and no other isomer tried. DFT relaxed the shape that it has in the crystal's start, and the potential's lowest. The second ended lower, by 2.7 kJ/mol.", "ligand_atoms_at_bonding_distance": "Rh has 6 O", "dipole_D": 0.87, "structure_Å": "Rh -0.011 0.110 -0.373; O -0.167 -0.110 -2.347; O -0.172 2.094 -0.442; O 1.962 0.268 -0.602; O 0.058 0.215 1.615; O -1.996 -0.008 -0.215; O 0.236 -1.861 -0.206; C -0.343 0.869 -3.164; C -0.344 2.761 -1.532; C 2.788 0.227 0.386; C 1.159 0.184 2.285; C -2.586 -1.042 0.276; C -0.668 -2.636 0.288; C -0.440 2.246 -2.847; C 2.476 0.162 1.767; C -1.997 -2.284 0.627; C -0.423 0.406 -4.603; C -0.426 4.252 -1.283; C 4.230 0.275 -0.071; C 0.919 0.194 3.780; C -4.078 -0.834 0.424; C -0.167 -4.055 0.454; C -3.919 4.677 -5.691; C 5.487 -3.037 4.359; C -1.622 -2.599 5.097; C -0.699 3.224 -3.981; C 3.623 0.022 2.754; C -2.846 -3.267 1.415; C -2.435 4.442 -5.413; C 5.131 -1.581 4.063; C -1.550 -3.047 3.637; C -2.190 3.463 -4.266; C 3.989 -1.440 3.058; C -2.898 -2.938 2.923; H -1.317 0.795 -5.112; H -0.444 -0.690 -4.619; H 0.457 0.751 -5.171; H -0.454 4.426 -0.201; H -1.318 4.698 -1.747; H 0.455 4.764 -1.702; H 4.719 1.203 0.267; H 4.252 0.239 -1.166; H 4.812 -0.568 0.330; H 1.320 1.112 4.238; H 1.403 -0.660 4.278; H -0.161 0.151 3.963; H -4.396 -0.911 1.474; H -4.642 -1.590 -0.145; H -4.332 0.164 0.049; H 0.825 -4.127 -0.007; H -0.842 -4.783 -0.021; H -0.084 -4.325 1.517; H -4.426 3.735 -5.956; H -4.427 5.087 -4.803; H -4.071 5.385 -6.520; H 4.622 -3.579 4.773; H 6.310 -3.116 5.085; H 5.798 -3.562 3.441; H -1.942 -1.547 5.169; H -0.646 -2.688 5.598; H -2.347 -3.204 5.665; H -0.221 4.193 -3.765; H -0.215 2.870 -4.906; H 4.520 0.541 2.379; H 3.378 0.529 3.701; H -3.876 -3.292 1.024; H -2.465 -4.292 1.294; H -1.942 5.404 -5.180; H -1.941 4.061 -6.326; H 4.853 -1.067 5.002; H 6.021 -1.051 3.678; H -0.806 -2.431 3.100; H -1.193 -4.092 3.589; H -2.684 3.835 -3.349; H -2.680 2.498 -4.492; H 4.257 -1.953 2.115; H 3.094 -1.970 3.436; H -3.628 -3.607 3.416; H -3.280 -1.909 3.059"}}}, "run_times": ["r²SCAN single point on a molecule, to choose its spin, in VASP (79 atoms): 82 s on 32 vCPUs (AMD EPYC).", "rev-vdW-DF2 relaxation of a crystal and its cell in VASP (158 atoms): 1,957 s on 16 vCPUs (AMD EPYC).", "single points on a crystal, up to r²SCAN+rVV10, in VASP (158 atoms): 949 s on 16 vCPUs (Intel Xeon).", "single points on a crystal, up to PBE0, in VASP (158 atoms): 5,960 s on 16 vCPUs (AMD EPYC).", "rev-vdW-DF2 single point on a molecule in its crystal's shape, in VASP (79 atoms): 634 s on 32 vCPUs (Intel Xeon).", "a search of a molecule's shapes, with the learned potential OrbMol-v2 (79 atoms): 350 s on 8 vCPUs (Intel Xeon).", "rev-vdW-DF2 relaxation of a molecule in VASP, 2 runs (79 atoms): 1,888 to 4,039 s each on 32 vCPUs (AMD EPYC, Intel Xeon).", "single points on a molecule, up to r²SCAN+rVV10, in VASP (79 atoms): 1,034 s on 32 vCPUs (Intel Xeon).", "single points on a molecule, up to PBE0, in VASP (79 atoms): 1,413 s on 32 vCPUs (Intel Xeon)."]}